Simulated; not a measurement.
{"formula": "C12H15BrN2O2", "space_group": "P2_1/m", "property": "spin–orbit splittings at the band edges", "method": {"name": "r²SCAN with spin–orbit coupling", "program": "dft", "known_error": "In our tests on 11 semiconductors with no atom heavier than tellurium, r²SCAN's split-off energies were typically 5% under the measured ones (in Carrier and Wei, arXiv:cond-mat/0403409), while its gaps are usually too narrow, and its spin splittings have had only one test against measurement (Sakano et al., arXiv:1205.3005)."}, "notes": ["The bands, and so the gap, were made self-consistent with spin–orbit coupling, with no atom moved.", "The crystal has an inversion, which with time reversal keeps every level twofold, so no band's spins are split.", "Coordinates of k are in the reciprocal axes of the conventional cell.", "The remaining notes are on the crystal's structure and ground state.", "In a crystal of molecules, the gap in r²SCAN+rVV10 was typically 35 to 45% narrower than by G₀W₀ in our tests."], "values": {"r²SCAN_gap_without_the_coupling_eV": 3.29, "r²SCAN_gap_with_the_coupling_eV": 3.29, "valence_top_at": "zone-boundary point k = (0.5, 0, −0.5)", "conduction_bottom_at": "zone-boundary point k = (0.5, 0, 0)", "valence_spin_splitting_meV": 0, "valence_spin_splitting_coefficient_α_eV_Å": 0, "conduction_spin_splitting_meV": 0, "conduction_spin_splitting_coefficient_α_eV_Å": 0}, "structure": {"cell": {"a": 9.099, "b": 6.612, "c": 9.294, "beta": 98.6}, "sites": [["C", "2e", 0.0125, 0.25, 0.4943], ["C", "2e", 0.0901, 0.25, 0.1769], ["C", "2e", 0.1564, 0.25, 0.0345], ["C", "2e", 0.1556, 0.25, 0.4507], ["C", "2e", 0.2154, 0.25, 0.308], ["C", "2e", 0.4731, 0.25, 0.1522], ["C", "4f", 0.2522, 0.0608, 0.0272], ["C", "4f", 0.3112, 0.0584, 0.299], ["C", "4f", 0.3775, 0.0604, 0.157], ["H", "2e", 0.0648, 0.25, 0.9434], ["H", "2e", 0.5267, 0.25, 0.0544], ["H", "2e", 0.5612, 0.25, 0.2465], ["H", "4f", 0.0199, 0.1162, 0.1808], ["H", "4f", 0.184, 0.5756, 0.0295], ["H", "4f", 0.2411, 0.5752, 0.3033], ["H", "4f", 0.2981, 0.0589, 0.9248], ["H", "4f", 0.4004, 0.0515, 0.3918], ["H", "4f", 0.4467, 0.5746, 0.1546], ["O", "2e", 0.1617, 0.25, 0.6947], ["O", "2e", 0.3841, 0.25, 0.6093], ["N", "2e", 0.0163, 0.25, 0.6354], ["N", "2e", 0.2497, 0.25, 0.5757], ["Br", "2e", 0.825, 0.25, 0.3809]], "relaxed_in": "r²SCAN+rVV10", "starting_structure": "a measured one from the Crystallography Open Database"}, "ground_state": {"method": "r²SCAN+rVV10", "program": "dft", "energy_above_hull_meV_per_atom": 329, "magnetic_order": "none"}, "notes_on_the_results": {"notes": ["Without the coupling, neither edge is a threefold level that lies clear of the other bands, so no split-off energy is given."]}, "run_times": {"this_property": ["r²SCAN single point, 2 runs (64 atoms): 8 s (16 k-points) and 19 s (72 k-points) on 16 vCPUs.", "r²SCAN single point with band energies, 2 runs (64 atoms, 16 k-points): 12 s (bands at 36 k-points) and 22 s (bands at 73 k-points) on 16 vCPUs (AMD EPYC).", "r²SCAN+SOC single point with band energies (64 atoms, 16 k-points, with a search for the band edges over many further k-points): 19 s on 16 vCPUs (AMD EPYC).", "Together these used 21 vCPU-minutes."]}}